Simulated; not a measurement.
{"formula": "MnCrVS4", "space_group": "Cm", "property": "Bader charges", "method": {"name": "r²SCAN, with Bader's analysis of the density", "program": "our DFT code", "known_error": "In our tests on over 100 crystals, our DFT code's and VASP's mean charges of an element differed by 0.01 e in the median, and by about 0.3 e at most, in perchlorates, where our DFT code's match a calculation with all the electrons."}, "notes": ["Sites are numbered by element in the order of the structure's list, and are given only where an element's atoms differ by 0.05 e or more.", "A Bader charge is not an oxidation state: in a salt it's usually smaller, and in an alloy it also counts how the atoms share the space.", "Our own script averages the atoms' charges, and gives any maximum of the density on a bond between two like atoms of a non-metal or metalloid to those atoms.", "Electrons between the atoms, as in an electride, count as an atom's unless the density has a maximum there.", "The remaining notes are on the crystal's structure and ground state.", "r²SCAN can give a metal moments that are too large, or that the real one lacks, and can choose the wrong order."], "caution": "The crystal's structure or ground state is in some doubt; see the notes after the results.", "structure": {"cell": {"a": 12.707, "b": 3.452, "c": 6.1, "beta": 117.37}, "sites": [["Mn", "2a", 0, 0, 0], ["Cr", "2a", 0.4785, 0, 0.4391], ["V", "2a", 0.7397, 0, 0.7146], ["S", "2a", 0.1026, 0, 0.7392], ["S", "2a", 0.3683, 0, 0.6805], ["S", "2a", 0.6149, 0, 0.2719], ["S", "2a", 0.8628, 0, 0.1707]], "relaxed_in": "r²SCAN", "starting_structure": "a calculated one from the Open Quantum Materials Database"}, "values": {"mean_charges_e": {"Mn": 1.29, "Cr": 1.38, "V": 1.4, "S": -1.02}, "charges_of_unlike_sites_e": {"S1": -1.08, "S2": -1.06, "S3": -0.97, "S4": -0.97}, "mean_basin_volumes_Å3": {"Mn": 10.0, "Cr": 9.6, "V": 10.2, "S": 22.2}}, "ground_state": {"method": "r²SCAN", "program": "our DFT code", "energy_above_hull_meV_per_atom": 62, "magnetic_order": "antiferromagnetic"}, "notes_on_the_results": {"notes": ["The remaining notes are on the crystal's structure and ground state.", "In its magnetic order, a distortion strains the crystal by up to 2.2% and shifts atoms by up to 0.07 Å, which is averaged out in the structure that is given.", "The ground state's bands, in r²SCAN, touch or overlap only slightly, and that functional can close a real gap."]}, "run_times": {"this_property": ["Our DFT code, r²SCAN single point with Bader charges (14 atoms, 384 k-points, spin-polarised): 86 s on 16 vCPUs (AMD EPYC)."]}}